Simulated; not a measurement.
{"formula": "Y2PdGe3", "space_group": "P6/mmm", "property": "electric field gradients and quadrupole couplings", "method": {"name": "r²SCAN", "program": "our DFT code", "known_error": "In our tests on 74 crystals, 83 quadrupole couplings of various elements lay typically 10% from the measured ones, and within 25% four times in five, though small ones can be far off."}, "notes": ["The gradients are for atoms at rest. Vzz is the tensor's principal value of largest size. A coupling is the size of eQVzz/h, for the isotope's tabulated quadrupole moment Q (Stone, IAEA, INDC(NDS)-0833, 2021). A site's number counts its element's sites in the structure's order.", "The gradient at Pd is what is left of large parts that cancel. In our repeats of gradients over 0.3 × 10²¹ V/m² that passed our other checks, our DFT code's and VASP's sizes differed by over a quarter at 3 of 36 sites of Pd and 12 of 55 of Pt."], "caution": "Some of these results are doubtful; see the notes after them.", "structure": {"cell": {"a": 8.374, "c": 4.076}, "sites": [["Y", "1a", 0, 0, 0], ["Y", "3f", 0.5, 0, 0], ["Pd", "2d", "1/3", "2/3", 0.5], ["Ge", "6m", 0.1677, 0.3354, 0.5]], "relaxed_in": "r²SCAN", "starting_structure": "a calculated one, made by putting other elements into a structure from the Materials Project or the Crystallography Open Database and relaxing it with the learned potential PET-OMat"}, "values": {"sites": {"Y1": {"Vzz_1e21_V_per_m2": 1.53, "asymmetry": 0.0}, "Y2": {"Vzz_1e21_V_per_m2": 3.75, "asymmetry": 0.71}, "Pd": {"Vzz_1e21_V_per_m2": 3.35, "asymmetry": 0.0, "isotope": "105Pd", "quadrupole_coupling_size_MHz": 53.4, "highest_NQR_line_MHz": 16.0}, "Ge": {"Vzz_1e21_V_per_m2": 6.7, "asymmetry": 0.27, "Vzz_axis": "at right angles to c", "isotope": "73Ge", "quadrupole_coupling_size_MHz": 31.7, "highest_NQR_line_MHz": 5.26}}}, "ground_state": {"method": "r²SCAN", "program": "our DFT code", "energy_above_hull_meV_per_atom": 7, "magnetic_order": "none"}, "notes_on_the_results": {"notes": ["By Löwdin's projections, Ge's p orbital along the axis of Vzz holds 0.87 electrons, and the two across it 1.10 each on average. These counts move charge from anions to cations, so they compare only between sites with like neighbours, and to about 0.03 electron. In our tests such counts followed large changes of a gradient, but not always those of about 10%.", "At Y1, Y2 and Pd, a coarser mesh of k-points may change the gradient by up to a quarter, or by 0.04 × 10²¹ V/m² where it is small.", "The remaining notes are on the crystal's structure and ground state.", "Learned potentials relaxed some other structures of this formula and put them higher, and DFT didn't calculate them, so one may still be lower."]}, "run_times": {"this_property": ["Our DFT code, r²SCAN single point with electric field gradients (12 atoms, 1,024 k-points): 13 s on 16 vCPUs (AMD EPYC).", "Our DFT code, r²SCAN single point with electric field gradients (12 atoms, 432 k-points): 20 s on 4 vCPUs (AMD EPYC).", "Our DFT code, r²SCAN single point (12 atoms, 432 k-points): 33 s on 4 vCPUs (AMD EPYC).", "Together these used 7.0 vCPU-minutes."]}}